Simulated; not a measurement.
{"formula": "Ca2RuSbO6", "space_group": "P2_1/c", "property": "orbital make-up of the electronic states", "method": {"name": "r²SCAN, with Löwdin's projections of the states", "program": "our DFT code", "known_error": "In our tests on 61 crystals, our DFT code and VASP agreed within 0.05 eV on a centre and 1 point on a share nine times in ten, but another choice of orbitals often changes a share by 10 to 60% of itself, and typically moves a centre by 0.1 eV, or by 0.3 for an early metal's d and 0.7 for a metal's p."}, "notes": ["Our DFT code projects the states on free atoms' orbitals, made orthogonal by Löwdin's method, and our own script averages over energy, so counts and shares are approximate.", "A shell's centre is the mean energy of the middle 80% of its filled states, over all its element's atoms, and its marks are the means around their 10% and 90% points. Its count includes its share of the bonds, so a formally empty shell has one too.", "What a shell has below the lowest energy that is counted, as in the 2s bands of N, O and F, is left out, so its count can be short.", "Energies are from the valence-band top, and states are counted down to −12 eV, or −17 for Sb 5s. A shell may have gaps between its marks, so its centre is a mean and needn't be a level. Weight in a distant band can pull a mark far out, and the centre too.", "The shares of the highest filled and the lowest empty state are means over any states that are degenerate with them. Those within 0.3 eV can differ, since a flatter band nearby can outweigh that state.", "The rest of the states lies in shells that aren't named, such as most elements' outer s, or in no orbital, as between the atoms. Most metals' empty p shells aren't projected on, so their neighbours' counts and shares take in part of that weight.", "The empty d shell of Ca is projected on for the shares, and not for the counts.", "The d shell of Ca is wide enough to take in part of the neighbours' states, so its weight in the filled states can be too high.", "These states are calculated without spin–orbit coupling, which would split Sb 5p.", "The remaining notes are on the crystal's structure and ground state.", "The magnetic orders were compared without spin–orbit coupling, which is strong on Ru, and can change which is lowest.", "r²SCAN can choose the wrong magnetic order, or give one to a crystal that really has none."], "caution": "The crystal's structure or ground state is in some doubt; see the notes after the results.", "structure": {"cell": {"a": 5.408, "b": 5.673, "c": 9.338, "beta": 124.3}, "sites": [["Ca", "4e", 0.232, 0.0574, 0.7503], ["Ru", "2a", 0, 0, 0], ["Sb", "2d", 0.5, 0, 0.5], ["O", "4e", 0.152, 0.1901, 0.4503], ["O", "4e", 0.2553, 0.706, 0.4474], ["O", "4e", 0.3544, 0.0382, 0.2516]], "relaxed_in": "r²SCAN", "starting_structure": "a calculated one from the Alexandria database"}, "values": {"filled_shells": {"Ru 4d": {"electrons_per_atom": 6.3, "centre_eV": -2.44, "lower_mark_eV": -6.4, "upper_mark_eV": -0.1}, "Sb 5s": {"electrons_per_atom": 0.7, "centre_eV": -9.91, "lower_mark_eV": -10.2, "upper_mark_eV": -5.3}, "Sb 5p": {"electrons_per_atom": 1.1, "centre_eV": -6.74, "lower_mark_eV": -7.4, "upper_mark_eV": -4.1}, "O 2p": {"electrons_per_atom": 5.1, "centre_eV": -4.31, "lower_mark_eV": -7.1, "upper_mark_eV": -2.6}}, "shares_within_0.3_eV_of_the_valence_band_top_percent": {"Ru 4d": 73, "O 2p": 22, "Ca 3d": 1, "Sb 5s": 1, "Sb 5p": 1, "the rest": 2}, "shares_within_0.3_eV_of_the_conduction_band_bottom_percent": {"Ru 4d": 75, "O 2p": 21, "Ca 3d": 1, "Sb 5p": 1, "the rest": 2}, "shares_of_the_highest_filled_state_percent": {"Ru 4d": 74, "O 2p": 22, "Ca 3d": 1, "Sb 5p": 1, "the rest": 2}, "shares_of_the_lowest_empty_state_percent": {"Ru 4d": 77, "O 2p": 20, "Ca 3d": 1, "the rest": 2}}, "ground_state": {"method": "r²SCAN", "program": "our DFT code", "energy_above_hull_meV_per_atom": 62, "magnetic_order": "antiferromagnetic"}, "notes_on_the_results": {"notes": ["The remaining notes are on the crystal's structure and ground state.", "Without a U, the gap in r²SCAN of a compound with moments on an open d shell can be several times too narrow."]}, "run_times": {"this_property": ["Our DFT code, r²SCAN single point with density of states, 2 runs (40 atoms, 80 k-points, 490-point k-mesh for the density of states, spin-polarised): 7.3 to 7.5 min each on 16 vCPUs (AMD EPYC).", "Of these, the runs added for the analysis of the shells (methods run: r²SCAN) used 2.0 vCPU-hours.", "Of these, the runs added for the analysis of the band edges (methods run: r²SCAN) used 1.9 vCPU-hours.", "A calculation may also rest on runs that weren't added for it."]}}